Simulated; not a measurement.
{"step": "SiF* → F* + Si*", "face": "Ir(111)", "about": "Part of a network of reactions for the thermal atomic layer deposition of Ir on itself. The slab was cut from the crystal at rev-vdW-DF2's lattice (a = 3.859 Å), and is 11.1 Å thick, with its lowest 67% of atoms held. In rev-vdW-DF2's tests of this slab with Cl, CO and an adatom, a finer k-mesh than the energies' moved an energy of adsorption by up to 0.02 eV (1.0%), a wider cell (where the site was the same) by 0.05 eV (2.3%), and more held layers by 0.06 eV (2.9%), where the percentages are of those energies' mean size.", "method": "Plane-wave PAW DFT in our DFT code. rev-vdW-DF2 made the structures and vibrations, from starts that learned potentials proposed, and r²SCAN+rVV10, optB88-vdW and RPBE are single points on those structures. optB88-vdW is close kin to rev-vdW-DF2, so their agreement shows little, and RPBE has no dispersion, so it binds large fragments too weakly. A star marks what is adsorbed. Each fragment is alone in its cell on a clean face, where a film that grows is crowded and rough. Energies are electronic, with no zero-point energy unless they say so. The slab is Ir96, with its lowest 64 atoms held, in a cell of 1.03 nm² by 27.5 Å, with a dipole correction. Its k-mesh is 2×2 shifted for structures and 3×3 shifted for energies, which are extrapolated from a Gaussian smearing of 0.2 eV. Each energy had a search for lower electronic states. rev-vdW-DF2's also tested for a magnet, and the other methods have spin only where it found one. Wavenumbers are with the slab held still, so by the reduced mass the stretch of a bond to one of its atoms is too low, by up to about half where that atom is much the lighter. Reactants and products are each at their lowest found, and apart, from runs that aren't among those timed here. Atoms count as bonded within 1.22 times the sum of their covalent radii plus 0.1 Å, and hollows of different stacking aren't told apart.", "search": "The learned potential PET-MAD began 18 scans and 40 guesses with the bonds half made, and refined the lowest, which it also tried at 24 other places. Another learned potential climbed from 32 copies of the lowest tops. DFT tried 3 of the lowest paths, and a lower one may exist. Moves between sites and conformers are taken to be faster than the step. One calculator jumped between all these structures, which is the likely cause of any warning on its trajectory's energy.", "known_errors": ["Against 15 barriers of small molecules on Ru, Rh, Ir and NiAl, derived from measurements (three are those of functionals that match molecular beams, one of them RPBE), the mean absolute error was 0.41 eV (46% of the mean size) in rev-vdW-DF2, 0.50 (55%) in r²SCAN+rVV10, 0.35 (39%) in optB88-vdW and 0.16 (18%) in RPBE. On average rev-vdW-DF2 put the 7 from the gas 0.56 eV (77%) too low, the 5 splittings on the surface 0.29 eV (31%) too low and the 3 recombinations 0.28 eV (22%) too high. In rev-vdW-DF2, 29 differences between them of over 0.2 eV (0.87 on average) were 58% off, and 86% had the right sign. So rev-vdW-DF2 missed our pass mark (0.2 eV and 25%, with differences under 50% off and 85% right in sign). RPBE met it. Trends between faces are barely tested. No measured case had a halogen, a precursor or a large ligand, or was on Mo or a silicide.", "A random 162 steps were searched again on PET-MAD alone, about three times as hard and from another seed. In rev-vdW-DF2 its top was over 0.1 eV lower (about 14% of a typical barrier) in 24, and that much higher in 11. Only 10 of the lower ones were converged saddles that lead to the products, and those were at most 0.5 eV lower.", "As a test of the program alone, VASP made r²SCAN+rVV10 single points on the same structures for 1099 steps of smaller fragments without spin. Its barriers differed from our DFT code's by a mean 0.004 eV (0.6% of their mean size), and by at most 0.03."], "outcome": "The top is a saddle that was converged on DFT's forces, with a negative curvature along its mode. DFT relaxations from its two sides gave the structures before and after it. Those could stop at 0.05 eV/Å, so either may be a shelf and no true minimum.", "top_above_the_reactants_eV": {"rev-vdW-DF2": 2.05, "r²SCAN+rVV10": 2.27, "optB88-vdW": 2.01, "RPBE": 2.19, "range": "0.26 eV, 12% of their mean size (0.26 eV without RPBE)"}, "reaction_energy_eV": {"rev-vdW-DF2": 1.97, "r²SCAN+rVV10": 2.1, "optB88-vdW": 1.94, "RPBE": 2.07, "range": "0.16 eV, 8% of their mean size (0.16 eV without RPBE)", "signs": "agree"}, "rates": {"about": "By transition-state theory, at kT/h over the highest in free energy of the top and the two sides, with no tunnelling, diffusion or count of equivalent paths. Where two fragments meet, a constant is per site, and is to be multiplied by both coverages. The adsorbate's atoms vibrate harmonically on a rigid slab, with imaginary modes and those under 50 cm⁻¹ raised to that, which understates the entropy of what is loosely bound.", "°C": [200, 300, 400], "forward": {"rev-vdW-DF2_zero_point_change_to_the_top_eV": -0.04, "rev-vdW-DF2_prefactor_over_the_top_at_300_°C_per_s": "5.8e+12", "log10_rate_constant_per_s": {"rev-vdW-DF2": [-8.6, -4.9, -2.2], "r²SCAN+rVV10": [-11.0, -6.8, -3.9], "optB88-vdW": [-8.2, -4.5, -1.9], "RPBE": [-10.2, -6.1, -3.3], "range": [2.8, 2.3, 2.0], "range_without_RPBE": [2.8, 2.3, 2.0]}}, "backward": {"rev-vdW-DF2_zero_point_change_to_the_top_eV": -0.01, "rev-vdW-DF2_prefactor_over_the_top_at_300_°C_per_s": "3.8e+12", "log10_rate_constant_per_s": {"rev-vdW-DF2": [11.9, 12.0, 12.1], "r²SCAN+rVV10": [10.9, 11.2, 11.4], "optB88-vdW": [12.0, 12.1, 12.2], "RPBE": [11.4, 11.6, 11.8], "range": [1.1, 0.9, 0.8], "range_without_RPBE": [1.1, 0.9, 0.8]}}}, "in_rev-vdW-DF2": {"apart": {"SiF*": "Si to 3 Ir", "F*": "F to 1 Ir", "Si*": "Si to 3 Ir"}, "along_the_path": {"before": {"eV_against_the_top_on_the_structures_mesh": -1.91, "parting_F1–Si2_Å": 1.59, "bonded": "Si to 3 Ir"}, "top": {"eV_against_the_top_on_the_structures_mesh": 0.0, "parting_F1–Si2_Å": 2.42, "bonded": "F to 1 Ir; Si to 3 Ir"}, "after": {"eV_against_the_top_on_the_structures_mesh": -0.11, "parting_F1–Si2_Å": 3.19, "bonded": "F to 1 Ir; Si to 3 Ir"}}, "at_the_top": {"bonds_to_the_slab_Å": {"F1–Ir(s)": [2.04], "Si2–Ir(s)": [2.33, 2.33, 2.63]}, "bader_charge_e": 0.45, "bader_charges_e": {"F1": -0.63, "Si2": 1.07}, "work_function_eV": {"clean": 5.75, "with_it": 5.79}, "d_band_centre_of_the_bonded_atoms_when_clean_eV": -2.13, "largest_move_of_a_slab_atom_Å": 0.1, "wavenumbers_cm-1": "173i 118 134 248 339 404", "structure_Å": "F1 0.00 0.00 2.09; Si2 0.02 2.40 1.80; Ir(s) 0.01 -0.36 0.08; Ir(s) -1.45 2.00 0.03; Ir(s) 0.01 4.39 0.08; Ir(s) 1.47 1.99 0.03"}}, "run_times": ["a search for a fragment's poses with the learned potential PET-MAD (98 atoms): 137 s on 16 vCPUs (AMD EPYC).", "a search for a step's saddles with the learned potential PET-MAD (98 atoms): 600 s on 16 vCPUs (Intel Xeon).", "rev-vdW-DF2 search for a saddle and its ends in our DFT code, with the learned potential PET-MAD choosing the steps, 2 runs (98 atoms): 619 to 1,575 s each on 16 vCPUs (AMD EPYC, Intel Xeon).", "rev-vdW-DF2 relaxation of a slab in our DFT code (96 atoms): 58 s on 16 vCPUs (AMD EPYC).", "rev-vdW-DF2 single point on a slab in our DFT code, with a search for lower electronic states, 3 runs (96 to 98 atoms): 30 to 519 s each on 16 vCPUs (AMD EPYC).", "r²SCAN+rVV10 single point on a slab in our DFT code, with a search for lower electronic states, 2 runs (96 to 98 atoms): 206 to 889 s each on 16 vCPUs (AMD EPYC, Intel Xeon).", "optB88-vdW single point on a slab in our DFT code, with a search for lower electronic states, 2 runs (96 to 98 atoms): 52 to 65 s each on 16 vCPUs (AMD EPYC).", "RPBE single point on a slab in our DFT code, with a search for lower electronic states, 2 runs (96 to 98 atoms): 39 to 103 s each on 16 vCPUs (AMD EPYC, Intel Xeon).", "searches for saddles and their ends with a learned potential, and not DFT (98 atoms): 12 s on one shared H100.", "rev-vdW-DF2 force constants of an adsorbate by finite differences in our DFT code (98 atoms): 278 s on 16 vCPUs (AMD EPYC)."]}